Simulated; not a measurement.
{"step": "cyclo[CH(O)CH2CH2CHCHCH]* + O* → cyclo[CH(O)CH2CHCHCHCH]* + OH*", "face": "Rh(111)", "about": "Part of a network of reactions for the thermal atomic layer deposition of Rh on itself. The slab was cut from the crystal at rev-vdW-DF2's lattice (a = 3.811 Å), and is 6.6 Å thick, with its lowest 50% of atoms held. In rev-vdW-DF2's tests of this slab with Cl, CO and an adatom, a finer k-mesh than the energies' moved an energy of adsorption by up to 0.01 eV (0.6%), a wider cell (where the site was the same) by 0.04 eV (2.1%), and more held layers by 0.06 eV (3.0%), where the percentages are of those energies' mean size. The clean slab has no moment in rev-vdW-DF2, but r²SCAN+rVV10 has a magnetic state that is 3 meV an atom lower, which isn't used.", "method": "Plane-wave PAW DFT in our DFT code. rev-vdW-DF2 made the structures and vibrations, from starts that learned potentials proposed, and r²SCAN+rVV10, optB88-vdW and RPBE are single points on those structures. optB88-vdW is close kin to rev-vdW-DF2, so their agreement shows little, and RPBE has no dispersion, so it binds large fragments too weakly. A star marks what is adsorbed. Each fragment is alone in its cell on a clean face, where a film that grows is crowded and rough. Energies are electronic, with no zero-point energy unless they say so. The slab is Rh64, with its lowest 32 atoms held, in a cell of 1.01 nm² by 25 Å, with a dipole correction. Its k-mesh is 2×2 shifted for structures and 3×3 shifted for energies, which are extrapolated from a Gaussian smearing of 0.2 eV. Each energy had a search for lower electronic states. rev-vdW-DF2's also tested for a magnet, and the other methods have spin only where it found one. Wavenumbers are with the slab held still, so by the reduced mass the stretch of a bond to one of its atoms is too low, by up to about half where that atom is much the lighter. Reactants and products are each at their lowest found, and apart, from runs that aren't among those timed here. Atoms count as bonded within 1.22 times the sum of their covalent radii plus 0.1 Å, and hollows of different stacking aren't told apart.", "search": "The learned potential PET-MAD began 18 scans and 40 guesses with the bonds half made, and refined the lowest, which it also tried at 24 other places. Another learned potential climbed from 32 copies of the lowest tops. DFT tried 3 of the lowest paths, and a lower one may exist. Moves between sites and conformers are taken to be faster than the step. One calculator jumped between all these structures, which is the likely cause of any warning on its trajectory's energy.", "known_errors": ["Against 15 barriers of small molecules on Ru, Rh, Ir and NiAl, derived from measurements (three are those of functionals that match molecular beams, one of them RPBE), the mean absolute error was 0.41 eV (46% of the mean size) in rev-vdW-DF2, 0.50 (55%) in r²SCAN+rVV10, 0.35 (39%) in optB88-vdW and 0.16 (18%) in RPBE. On average rev-vdW-DF2 put the 7 from the gas 0.56 eV (77%) too low, the 5 splittings on the surface 0.29 eV (31%) too low and the 3 recombinations 0.28 eV (22%) too high. In rev-vdW-DF2, 29 differences between them of over 0.2 eV (0.87 on average) were 58% off, and 86% had the right sign. So rev-vdW-DF2 missed our pass mark (0.2 eV and 25%, with differences under 50% off and 85% right in sign). RPBE met it. Trends between faces are barely tested. No measured case had a halogen, a precursor or a large ligand, or was on Mo or a silicide.", "A random 162 steps were searched again on PET-MAD alone, about three times as hard and from another seed. In rev-vdW-DF2 its top was over 0.1 eV lower (about 14% of a typical barrier) in 24, and that much higher in 11. Only 10 of the lower ones were converged saddles that lead to the products, and those were at most 0.5 eV lower.", "As a test of the program alone, VASP made r²SCAN+rVV10 single points on the same structures for 1099 steps of smaller fragments without spin. Its barriers differed from our DFT code's by a mean 0.004 eV (0.6% of their mean size), and by at most 0.03."], "outcome": "The top is a saddle that was converged on DFT's forces, with a negative curvature along its mode. DFT relaxations from its two sides gave the structures before and after it. Those could stop at 0.05 eV/Å, so either may be a shelf and no true minimum.", "top_above_the_reactants_eV": {"rev-vdW-DF2": 1.31, "r²SCAN+rVV10": 1.42, "optB88-vdW": 1.32, "RPBE": 1.36, "range": "0.11 eV, 8% of their mean size (0.11 eV without RPBE)"}, "reaction_energy_eV": {"rev-vdW-DF2": 0.12, "r²SCAN+rVV10": 0.03, "optB88-vdW": 0.17, "RPBE": 0.3, "range": "0.27 eV, 174% of their mean size (0.14 eV without RPBE)", "signs": "too near zero to tell"}, "rates": {"about": "By transition-state theory, at kT/h over the highest in free energy of the top and the two sides, with no tunnelling, diffusion or count of equivalent paths. Where two fragments meet, a constant is per site, and is to be multiplied by both coverages. The adsorbate's atoms vibrate harmonically on a rigid slab, with imaginary modes and those under 50 cm⁻¹ raised to that, which understates the entropy of what is loosely bound.", "°C": [200, 300, 400], "forward": {"rev-vdW-DF2_zero_point_change_to_the_top_eV": -0.16, "rev-vdW-DF2_prefactor_over_the_top_at_300_°C_per_s": "7.4e+12", "log10_rate_constant_per_s": {"rev-vdW-DF2": [0.5, 2.7, 4.3], "r²SCAN+rVV10": [-0.6, 1.8, 3.5], "optB88-vdW": [0.4, 2.7, 4.2], "RPBE": [0.0, 2.3, 4.0], "range": [1.1, 0.9, 0.8], "range_without_RPBE": [1.1, 0.9, 0.8]}}, "backward": {"rev-vdW-DF2_zero_point_change_to_the_top_eV": -0.14, "rev-vdW-DF2_prefactor_over_the_top_at_300_°C_per_s": "5.7e+12", "log10_rate_constant_per_s": {"rev-vdW-DF2": [1.4, 3.4, 4.8], "r²SCAN+rVV10": [-0.6, 1.7, 3.4], "optB88-vdW": [1.9, 3.8, 5.2], "RPBE": [2.9, 4.7, 5.9], "range": [3.5, 3.0, 2.5], "range_without_RPBE": [2.5, 2.1, 1.8]}}}, "in_rev-vdW-DF2": {"apart": {"cyclo[CH(O)CH2CH2CHCHCH]*": "O to 2 Rh; C to 1 Rh (×3)", "O*": "O to 3 Rh", "OH*": "O to 3 Rh", "cyclo[CH(O)CH2CHCHCHCH]*": "O to 2 Rh; C to 1 Rh (×4)"}, "along_the_path": {"before": {"eV_against_the_top_on_the_structures_mesh": -0.9, "parting_C10–H12_Å": 1.09, "forming_H12–O16_Å": 2.05, "bonded": "O to 2 Rh; C to 1 Rh (×3); O to 3 Rh"}, "top": {"eV_against_the_top_on_the_structures_mesh": 0.0, "parting_C10–H12_Å": 1.46, "forming_H12–O16_Å": 1.14, "bonded": "O to 2 Rh; C to 1 Rh (×2); O to 3 Rh"}, "after": {"eV_against_the_top_on_the_structures_mesh": -0.17, "parting_C10–H12_Å": 2.0, "forming_H12–O16_Å": 0.99, "bonded": "O to 2 Rh; C to 1 Rh (×2); O to 3 Rh"}}, "at_the_top": {"bonds_to_the_slab_Å": {"O1–Rh(s)": [2.08, 2.11], "C4–Rh(s)": [2.11], "C6–Rh(s)": [2.25], "O16–Rh(s)": [2.04, 2.1, 2.13]}, "own_bonds_Å": {"O1–C2": 1.45, "C2–C4": 1.53, "C4–C6": 1.47, "C6–C8": 1.43, "C8–C10": 1.4, "C2–C13": 1.53, "C10–C13": 1.52}, "bader_charge_e": -1.05, "bader_charges_e": {"O1": -0.91, "C2": 0.46, "C4": -0.1, "C6": -0.11, "C8": -0.04, "C10": -0.13, "C13": 0.04, "O16": -0.92}, "work_function_eV": {"clean": 5.43, "with_it": 4.38}, "d_band_centre_of_the_bonded_atoms_when_clean_eV": -1.77, "largest_move_of_a_slab_atom_Å": 0.19, "wavenumbers_cm-1": "948i 76 109 125 218 237 278 287 320 359 400 454 478 552 571 590 618 734 779 799 827 862 881 905 935 963 977 1042 1061 1092 1130 1170 1202 1273 1278 1286 1311 1339 1380 1407 1495 2890 2909 2925 2964 2973 3024 3064", "structure_Å": "O1 0.00 0.00 1.70; C2 -0.06 1.05 2.69; H3 0.96 1.08 3.13; C4 -0.37 2.44 2.13; H5 0.33 3.20 2.48; C6 -1.77 2.89 2.16; H7 -1.92 3.98 2.23; C8 -2.80 2.09 2.76; H9 -3.81 2.51 2.82; C10 -2.50 0.88 3.41; H11 -3.27 0.49 4.09; H12 -2.77 -0.09 2.35; C13 -1.06 0.61 3.77; H14 -0.81 1.16 4.70; H15 -0.89 -0.46 3.98; O16 -2.88 -0.68 1.39; Rh(s) 1.27 0.12 0.06; Rh(s) -1.38 0.11 0.10; Rh(s) -0.06 2.49 0.04; Rh(s) -2.76 2.47 0.19; Rh(s) -4.17 0.12 0.03; Rh(s) -2.78 -2.29 0.04"}}, "run_times": ["a search for a fragment's poses with the learned potential PET-MAD (79 atoms): 471 s on 16 vCPUs (AMD EPYC).", "a search for a step's saddles with the learned potential PET-MAD (80 atoms): 1,392 s on 16 vCPUs (AMD EPYC).", "rev-vdW-DF2 search for a saddle and its ends in our DFT code, with the learned potential PET-MAD choosing the steps (80 atoms): 789 s on 16 vCPUs (Intel Xeon).", "rev-vdW-DF2 relaxation of a slab in our DFT code (64 atoms): 27 s on 16 vCPUs (AMD EPYC).", "rev-vdW-DF2 single point on a slab in our DFT code, with a search for lower electronic states, 3 runs (64 to 80 atoms): 18 to 1,199 s each on 16 vCPUs (AMD EPYC, Intel Xeon).", "r²SCAN+rVV10 single point on a slab in our DFT code, with a search for lower electronic states, 2 runs (64 to 80 atoms): 101 to 487 s each on 16 vCPUs (AMD EPYC, Intel Xeon).", "optB88-vdW single point on a slab in our DFT code, with a search for lower electronic states, 2 runs (64 to 80 atoms): 40 to 113 s each on 16 vCPUs (AMD EPYC, Intel Xeon).", "RPBE single point on a slab in our DFT code, with a search for lower electronic states, 2 runs (64 to 80 atoms): 29 to 67 s each on 16 vCPUs (AMD EPYC, Intel Xeon).", "searches for saddles and their ends with a learned potential, and not DFT (80 atoms): 12 s on one shared H100.", "rev-vdW-DF2 force constants of an adsorbate by finite differences in our DFT code, 3 runs (80 atoms): 660 to 2,256 s each on 16 vCPUs (Intel Xeon)."]}